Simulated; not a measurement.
{"formula": "C7H7Cl5Ru", "space_group": "P-1", "property": "spin–orbit splittings at the band edges", "method": {"name": "r²SCAN with spin–orbit coupling", "program": "dft", "known_error": "In our tests on 11 semiconductors with no atom heavier than tellurium, r²SCAN's split-off energies were typically 5% under the measured ones (in Carrier and Wei, arXiv:cond-mat/0403409), while its gaps are usually too narrow, and its spin splittings have had only one test against measurement (Sakano et al., arXiv:1205.3005)."}, "notes": ["The bands, and so the gap, were made self-consistent with spin–orbit coupling, with no atom moved.", "The crystal has an inversion, which with time reversal keeps every level twofold, so no band's spins are split.", "Coordinates of k are in the reciprocal axes of the conventional cell.", "The remaining notes are on the crystal's structure and ground state.", "In a crystal of molecules, the gap in r²SCAN+rVV10 was typically 35 to 45% narrower than by G₀W₀ in our tests."], "values": {"r²SCAN_gap_without_the_coupling_eV": 2.36, "r²SCAN_gap_with_the_coupling_eV": 2.35, "valence_top_at": "zone-boundary point k = (0, 0.5, 0)", "conduction_bottom_at": "Γ", "valence_spin_splitting_meV": 0, "valence_spin_splitting_coefficient_α_eV_Å": 0, "conduction_spin_splitting_meV": 0, "conduction_spin_splitting_coefficient_α_eV_Å": 0}, "structure": {"cell": {"a": 7.935, "b": 8.098, "c": 9.611, "alpha": 68.92, "beta": 69.46, "gamma": 86.28}, "sites": [["Ru", "2i", 0.1103, 0.4467, 0.3168], ["C", "2i", 0.199, 0.3621, 0.1154], ["C", "2i", 0.219, 0.2235, 0.2479], ["C", "2i", 0.2762, 0.5359, 0.0678], ["C", "2i", 0.2776, 0.0811, 0.775], ["C", "2i", 0.3176, 0.2601, 0.3333], ["C", "2i", 0.3717, 0.5695, 0.1559], ["C", "2i", 0.3964, 0.4313, 0.2875], ["H", "2i", 0.1134, 0.3401, 0.0564], ["H", "2i", 0.1505, 0.0939, 0.2905], ["H", "2i", 0.1872, 0.1856, 0.7498], ["H", "2i", 0.2511, 0.6431, 0.9723], ["H", "2i", 0.3209, 0.1574, 0.4416], ["H", "2i", 0.4162, 0.7047, 0.129], ["H", "2i", 0.4611, 0.4596, 0.3593], ["Cl", "2i", 0.0562, 0.707, 0.398], ["Cl", "2i", 0.1784, 0.5123, 0.7129], ["Cl", "2i", 0.226, 0.9017, 0.7286], ["Cl", "2i", 0.2456, 0.0099, 0.9811], ["Cl", "2i", 0.4985, 0.8293, 0.3435]], "relaxed_in": "r²SCAN+rVV10", "starting_structure": "a measured one from the Crystallography Open Database"}, "ground_state": {"method": "r²SCAN+rVV10", "program": "dft", "energy_above_hull_meV_per_atom": 158, "magnetic_order": "none"}, "notes_on_the_results": {"notes": ["Without the coupling, neither edge is a threefold level that lies clear of the other bands, so no split-off energy is given."]}, "run_times": {"this_property": ["r²SCAN single point, 2 runs (40 atoms): 7 s (3×3×3 k-mesh) and 15 s (80 k-points) on 16 vCPUs (AMD EPYC).", "r²SCAN single point with band energies, 2 runs (40 atoms, 3×3×3 k-mesh): 11 s (bands at 14 k-points) and 28 s (bands at 84 k-points) on 16 vCPUs.", "r²SCAN+SOC single point with band energies (40 atoms, 3×3×3 k-mesh, with a search for the band edges over many further k-points): 34 s on 16 vCPUs (Intel Xeon).", "Together these used 25 vCPU-minutes."]}}